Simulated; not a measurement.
{"formula": "DyAgPb", "space_group": "P6_3mc", "property": "electric field gradients and quadrupole couplings", "method": {"name": "r²SCAN", "program": "our DFT code", "known_error": "In our tests on 74 crystals, 83 quadrupole couplings of various elements lay typically 10% from the measured ones, and within 25% four times in five, though small ones can be far off."}, "notes": ["The gradients are for atoms at rest. Vzz is the tensor's principal value of largest size.", "Spin–orbit coupling is left out, which can move the gradients at and beside Pb. In our tests it moved some heavy elements' by next to nothing, and Bi's in Bi₂Se₃ by over half.", "We haven't compared a gradient at Pb with measurement, so the known error doesn't cover it.", "In our tests on five metals of lanthanides with 4f in the core, each relaxed in both codes, our DFT code's and VASP's gradients at atoms other than the lanthanide and Pt differed by up to a quarter, and small ones and their asymmetries by more.", "The remaining notes are on the crystal's structure and ground state.", "Dy is calculated as trivalent, with its 4f electrons held in the core, so their moment and levels are left out. Its PAW file is pslibrary's, regenerated with an added f projector that was set by agreement with VASP.", "The ground state's values with spin–orbit coupling are our DFT code's without it, plus the changes that VASP finds in r²SCAN, since our DFT code can't add it with our PAW files that hold 4f electrons in the core."], "caution": "Some of these results are doubtful; see the notes after them.", "values": {"sites": {"Dy": {"Vzz_1e21_V_per_m2": null}, "Ag": {"Vzz_1e21_V_per_m2": 0.85, "asymmetry": 0.0, "Vzz_axis": "along c (towards a neighbouring Pb)"}, "Pb": {"Vzz_1e21_V_per_m2": 12.3, "asymmetry": 0.0}}}, "structure": {"cell": {"a": 4.764, "c": 7.505}, "sites": [["Dy", "2a", 0, 0, 0], ["Ag", "2b", "1/3", "2/3", 0.1803], ["Pb", "2b", "1/3", "2/3", 0.7806]], "relaxed_in": "r²SCAN", "starting_structure": "a calculated one from the Materials Project"}, "ground_state": {"method": "r²SCAN", "program": "our DFT code", "energy_above_hull_meV_per_atom": 0, "magnetic_order_without_4f_moments": "none"}, "notes_on_the_results": {"notes": ["In 10²¹ V/m², Vzz comes out as −3.45 (asymmetry 0.00) at Dy. That isn't given as a value, since the 4f electrons are frozen as a round shell, which leaves out their own gradient.", "By Löwdin's projections, Ag's d orbitals hold 9.76 electrons, and dxy + dx²−y² − (dxz + dyz)/2 − dz² is −0.04, with z along the axis of Vzz. These counts move charge from anions to cations, so they compare only between sites with like neighbours, and to about 0.03 electron. A positive imbalance makes Vzz more positive, but uneven p orbitals, which aren't counted, often outweigh it.", "At Pb, a coarser mesh of k-points may change the gradient by up to a quarter, or by 0.04 × 10²¹ V/m² where it is small.", "The remaining notes are on the crystal's structure and ground state.", "Learned potentials relaxed some other structures of this formula and put them higher, and DFT didn't calculate them, so one may still be lower."]}, "run_times": {"this_property": ["Our DFT code, r²SCAN single point with electric field gradients, 2 runs (6 atoms): 27 s (1,764 k-points) and 39 s (3,179 k-points) on 4 vCPUs (AMD EPYC).", "Our DFT code, r²SCAN single point (6 atoms, 847 k-points): 19 s on 4 vCPUs (AMD EPYC).", "Together these used 5.7 vCPU-minutes."]}}